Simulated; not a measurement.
{"formula": "Zr8C2N", "space_group": "C2/m", "property": "surface energy and work function", "of": {"face": "(1 1 0)", "termination": "half a plane of N, with Zr at 0.66 Å beneath it as cut"}, "method": {"name": "r²SCAN on a slab", "program": "dft", "known_error": "In our r²SCAN tests, work functions were 0.2 eV too low on average and up to 0.7 (37 faces of 16 crystals), and five elements' mean surface energies within 21% of measurement; compounds' are untested."}, "notes": ["The surface stress is rough: in our test on one face of a metal, it went from 0.8 to 1.9 N/m with the mesh and the thickness.", "The cut leaves half of one plane on each side, and a face that ends in a whole plane can have very different values.", "The cut breaks 31.0 Zr–Zr (3.05 to 3.43 Å) and 9.3 Zr–N (2.25 to 2.27 Å) bonds per nm², for the two new faces together.", "The slab is bare and stoichiometric. A learned potential (PET-OMat) chose its cut and starting positions, from which r²SCAN relaxed it. A reconstruction may have been missed, and no other thickness was tried."], "values": {"surface_energy_J_per_m2": 2.09, "work_function_eV": 3.27, "tensile_surface_stress_averaged_over_directions_N_per_m": 2.0, "outer_atoms_move_out_from_slab_middle_A": {"N": -0.74}}, "structure": {"cell": {"a": 10.449, "b": 7.726, "c": 4.971, "beta": 90.72}, "sites": [["Zr", "4i", 0.1755, 0, 0.7437], ["Zr", "4i", 0.3924, 0, 0.2483], ["Zr", "8j", 0.1025, 0.2082, 0.2404], ["C", "4i", 0.3887, 0, 0.7458], ["N", "2a", 0, 0, 0]], "relaxed_in": "r²SCAN", "starting_structure": "a calculated one from the Alexandria database", "slab": {"atoms": 44, "thickness_A": 12.4, "surface_cell": {"a": 8.14, "b": 8.22, "gamma": 105.2}}}, "ground_state": {"method": "r²SCAN", "program": "dft", "energy_above_hull_meV_per_atom": 102, "magnetic_order": "none"}, "notes_on_the_results": {"notes": ["Another cut of this face gives 2.14 J/m², as the mean of its two sides."]}, "run_times": {"this_property": ["The learned potential PET-OMat, first guess at the structure, which DFT may not use (11 atoms): 10 s on 4 vCPUs (AMD EPYC).", "The learned potential PET-OMat, screening and relaxations of candidate slabs, 3 runs (at most 112 atoms): from 49 s (1 face) to 4.8 min (12 faces) on 16 vCPUs (AMD EPYC), summing to 7.2 min.", "r²SCAN relaxation in a fixed cell, 4 runs (cell with vacuum): from 25 s (33 atoms, 36 k-points, 5 steps) to 1.9 min (44 atoms, 25 k-points, 14 steps) on 16 vCPUs, summing to 3.5 min.", "r²SCAN single point, 8 runs: from 27 s (22 atoms, 77 k-points, cell with vacuum) to 1.7 min (44 atoms, 49 k-points, cell with vacuum) on 16 vCPUs, summing to 7.0 min.", "Together these used 4.7 vCPU-hours.", "These runs were for 4 cuts of its faces together."]}}